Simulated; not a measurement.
{"material": "amorphous Hf₀.₈Y₀.₂O₁.₁₆N₀.₅ on monolayer WSe₂", "family": "amorphous insulators on monolayer channels", "design": {"channel": "WSe2", "host": "Hf", "guest": "Y", "share": 0.2, "nitrogen": 0.3}, "what": "one cell of amorphous Hf₀.₈Y₀.₂O₁.₁₆N₀.₅", "formula": "Hf32Y8N20O46", "method": "Quenched from the melt with the learned potential PET-MAD, which also gave the vibrations, and relaxed with its cell in r²SCAN (our DFT code). The gap with vibrations is from one snapshot, so its difference from the gap at rest is noisy. A gap is at Γ. It passes over one filled level for every 20 anions, and up to as many empty ones that are spread over fewer than ten atoms. The optical permittivity is from r²SCAN in VASP.", "check_against_measurements": {"summary": "This method failed its check, against 20 barriers for holes by photoemission on MoS₂ and WS₂ of one or more layers. A change of insulator was 1.31 eV off (root mean square), where 0.5 was allowed and predicting no change gives 1.28. The values were 1.0 eV off, and the worst, one each of TiO₂ and ZnO, 2.5 eV. Three changes of channel on silica were 0.95 eV off, against 0.57. Six conduction edges by internal photoemission were from 0.4 eV too low to 1.4 eV too high. These figures are from before hydrogen was tethered to the anions in the melt. The channel's gap, which the barrier for electrons subtracts, is unchecked, as are the density, the permittivity and the bonds.", "properties": {}}, "caveats": ["By our own rule, a cell is partly crystallised if its cations' strongest Bragg peak is over half a perfect crystal's. Glassy ones have 0.15 to 0.4 of it, and some lie between.", "The hybrid's gaps of these glasses can miss those of real films by about 2 eV either way. Silica's is 9.9 eV against a measured 8.9 (Afanas'ev and Stesmans, 2000)."], "quench_ps": 13.8, "partly_crystallised": false, "density_g_cm3": 8.774, "optical_permittivity_zz": 5.14, "gap_ev": {"r2scan": 3.138, "hse06": 3.931, "dielectric_dependent_pbe0": 4.241, "dielectric_dependent_pbe0_with_vibrations": 4.132}, "cations": {"Hf": {"anions_around": 6.031, "median_bond_angstrom": 2.123}, "Y": {"anions_around": 7.25, "median_bond_angstrom": 2.376}}, "largest_force_left_ev_angstrom": 0.047, "structure_from_learned_potential": {"lattice_angstrom": [[11.281, 0.0, 0.0], [0.0, 11.281, 0.0], [0.0, 0.0, 11.281]], "sites_fractional": [["Hf", 0.5163, 0.1499, 0.1048], ["O", 0.9246, 0.6471, 0.0425], ["O", 0.1816, 0.3556, 0.545], ["Hf", 0.0883, 0.8834, 0.3057], ["Y", 0.7695, 0.0177, 0.9633], ["O", 0.0041, 0.739, 0.3902], ["N", 0.3527, 0.0836, 0.5031], ["Y", 0.6208, 0.921, 0.2696], ["O", 0.3551, 0.1916, 0.757], ["O", 0.6952, 0.2435, 0.8727], ["O", 0.2214, 0.9977, 0.2418], ["O", 0.8297, 0.3769, 0.0368], ["O", 0.6636, 0.8523, 0.9116], ["N", 0.6463, 0.2397, 0.5071], ["Hf", 0.8444, 0.0136, 0.4281], ["Hf", 0.2757, 0.9381, 0.577], ["Y", 0.2803, 0.4092, 0.3369], ["O", 0.4212, 0.8248, 0.5299], ["Hf", 0.6029, 0.7768, 0.5329], ["Hf", 0.2727, 0.7894, 0.8382], ["N", 0.6182, 0.2987, 0.162], ["Hf", 0.4496, 0.4293, 0.0928], ["Hf", 0.5496, 0.3094, 0.3368], ["Y", 0.2136, 0.4531, 0.9053], ["O", 0.0255, 0.0259, 0.3853], ["O", 0.8222, 0.5644, 0.8055], ["O", 0.2247, 0.8456, 0.4183], ["Hf", 0.0202, 0.7904, 0.9688], ["N", 0.128, 0.9088, 0.8743], ["O", 0.324, 0.6705, 0.7204], ["N", 0.8304, 0.8955, 0.2911], ["O", 0.5458, 0.0686, 0.9401], ["Hf", 0.3327, 0.3075, 0.6174], ["Hf", 0.3319, 0.1137, 0.3203], ["N", 0.6584, 0.9512, 0.4736], ["Y", 0.6971, 0.4452, 0.9058], ["O", 0.1041, 0.7789, 0.6431], ["N", 0.4358, 0.3607, 0.4819], ["N", 0.1185, 0.812, 0.1332], ["Hf", 0.9234, 0.4746, 0.7004], ["Hf", 0.8275, 0.7671, 0.1665], ["O", 0.7713, 0.7182, 0.6003], ["Hf", 0.599, 0.4257, 0.5701], ["Hf", 0.5438, 0.6968, 0.0023], ["Hf", 0.9334, 0.4888, 0.1245], ["Y", 0.7814, 0.1961, 0.6936], ["O", 0.2754, 0.5856, 0.4333], ["Hf", 0.9587, 0.5509, 0.3645], ["N", 0.61, 0.6257, 0.8535], ["N", 0.8218, 0.6052, 0.2609], ["Hf", 0.2063, 0.6446, 0.1308], ["Hf", 0.5127, 0.9316, 0.8253], ["Hf", 0.5229, 0.2228, 0.827], ["O", 0.2035, 0.2291, 0.3463], ["Hf", 0.6336, 0.5897, 0.2632], ["O", 0.6034, 0.533, 0.0836], ["N", 0.5531, 0.7172, 0.366], ["O", 0.2973, 0.0589, 0.9948], ["O", 0.6813, 0.0741, 0.1306], ["O", 0.3097, 0.4451, 0.7266], ["N", 0.4058, 0.5442, 0.951], ["O", 0.442, 0.9934, 0.1802], ["N", 0.4064, 0.822, 0.959], ["N", 0.5446, 0.3856, 0.7419], ["N", 0.3452, 0.9344, 0.7489], ["O", 0.9065, 0.3191, 0.7896], ["N", 0.9056, 0.3799, 0.2882], ["O", 0.9089, 0.9207, 0.5762], ["O", 0.579, 0.0855, 0.7089], ["Hf", 0.8138, 0.3028, 0.4383], ["N", 0.902, 0.1834, 0.5348], ["O", 0.1695, 0.6585, 0.9531], ["Y", 0.1862, 0.5691, 0.615], ["Y", 0.0926, 0.1731, 0.5013], ["O", 0.0837, 0.5029, 0.7696], ["O", 0.7891, 0.1595, 0.325], ["O", 0.2753, 0.4703, 0.1364], ["O", 0.3383, 0.7381, 0.2057], ["O", 0.6679, 0.4465, 0.3905], ["O", 0.782, 0.4002, 0.6036], ["O", 0.8974, 0.1528, 0.0467], ["O", 0.9115, 0.7969, 0.8051], ["O", 0.0818, 0.5585, 0.2334], ["O", 0.4523, 0.2813, 0.9842], ["Hf", 0.9509, 0.7447, 0.5585], ["Hf", 0.5493, 0.0877, 0.5201], ["O", 0.5245, 0.1234, 0.3374], ["N", 0.14, 0.0473, 0.6586], ["O", 0.1377, 0.2271, 0.879], ["N", 0.6518, 0.7555, 0.1453], ["Hf", 0.3676, 0.7265, 0.3867], ["O", 0.3955, 0.2593, 0.2194], ["Hf", 0.2982, 0.9203, 0.096], ["Hf", 0.9794, 0.2672, 0.9398], ["Hf", 0.7864, 0.2356, 0.1662], ["Hf", 0.4599, 0.5556, 0.7707], ["N", 0.9811, 0.5586, 0.5462], ["O", 0.0569, 0.407, 0.0208], ["O", 0.4728, 0.4784, 0.2694], ["O", 0.5484, 0.595, 0.6026], ["Hf", 0.0026, 0.9481, 0.7305], ["O", 0.8868, 0.8835, 0.0344], ["O", 0.8835, 0.0614, 0.8021], ["Hf", 0.2292, 0.0766, 0.8285], ["Hf", 0.7379, 0.7347, 0.7827], ["O", 0.5951, 0.8294, 0.7053]]}, "structure_after_r2scan": {"lattice_angstrom": [[11.164, -0.008, -0.085], [-0.008, 11.063, 0.105], [-0.085, 0.105, 11.401]], "sites_fractional": [["Hf", 0.4816, 0.136, 0.0961], ["O", 0.9251, 0.6366, 0.0514], ["O", 0.1879, 0.3604, 0.54], ["Hf", 0.0595, 0.9008, 0.2909], ["Y", 0.7571, 0.0197, 0.9548], ["O", 0.0186, 0.7586, 0.4075], ["N", 0.3462, 0.1017, 0.5167], ["Y", 0.6104, 0.9177, 0.269], ["O", 0.3642, 0.1882, 0.7598], ["O", 0.6943, 0.2306, 0.914], ["O", 0.1879, 0.018, 0.211], ["O", 0.8261, 0.3704, 0.0634], ["O", 0.6618, 0.8463, 0.9063], ["N", 0.6383, 0.2312, 0.5101], ["Hf", 0.8457, 0.0207, 0.4295], ["Hf", 0.2658, 0.9422, 0.5798], ["Y", 0.2761, 0.4109, 0.3308], ["O", 0.4242, 0.8389, 0.524], ["Hf", 0.6051, 0.7715, 0.5304], ["Hf", 0.2692, 0.7834, 0.831], ["N", 0.5929, 0.2873, 0.1572], ["Hf", 0.4549, 0.4251, 0.0917], ["Hf", 0.5424, 0.2923, 0.3378], ["Y", 0.2204, 0.4278, 0.9077], ["O", 0.0317, 0.0342, 0.4001], ["O", 0.8377, 0.5743, 0.8029], ["O", 0.2412, 0.8891, 0.3951], ["Hf", 0.018, 0.7842, 0.9627], ["N", 0.1308, 0.9156, 0.8829], ["O", 0.3299, 0.6615, 0.7201], ["N", 0.863, 0.9074, 0.2787], ["O", 0.536, 0.0607, 0.9359], ["Hf", 0.3367, 0.2826, 0.601], ["Hf", 0.312, 0.0966, 0.3259], ["N", 0.669, 0.9455, 0.4654], ["Y", 0.7191, 0.4436, 0.9055], ["O", 0.1281, 0.8083, 0.6444], ["N", 0.4365, 0.3656, 0.4786], ["N", 0.1089, 0.8072, 0.1271], ["Hf", 0.9296, 0.477, 0.7], ["Hf", 0.8321, 0.7672, 0.1627], ["O", 0.7772, 0.7206, 0.5971], ["Hf", 0.6003, 0.4251, 0.5634], ["Hf", 0.5491, 0.6955, 0.9969], ["Hf", 0.942, 0.4789, 0.1458], ["Y", 0.7701, 0.2079, 0.6887], ["O", 0.2723, 0.5978, 0.4288], ["Hf", 0.9767, 0.5712, 0.3768], ["N", 0.6205, 0.6203, 0.853], ["N", 0.8278, 0.6101, 0.2723], ["Hf", 0.2076, 0.6402, 0.1225], ["Hf", 0.5089, 0.9272, 0.8205], ["Hf", 0.5273, 0.2243, 0.8348], ["O", 0.1986, 0.2284, 0.3501], ["Hf", 0.6337, 0.5904, 0.2631], ["O", 0.6079, 0.5331, 0.0883], ["N", 0.5478, 0.7198, 0.3625], ["O", 0.3118, 0.0689, 0.0004], ["O", 0.659, 0.0586, 0.1249], ["O", 0.3272, 0.4236, 0.7258], ["N", 0.4132, 0.5399, 0.9463], ["O", 0.4214, 0.9801, 0.189], ["N", 0.4053, 0.8155, 0.9491], ["N", 0.5796, 0.3784, 0.7422], ["N", 0.342, 0.9344, 0.7452], ["O", 0.8808, 0.3334, 0.8093], ["N", 0.9409, 0.3949, 0.3233], ["O", 0.9101, 0.933, 0.5814], ["O", 0.5909, 0.0872, 0.7143], ["Hf", 0.8175, 0.3138, 0.4296], ["N", 0.8918, 0.1841, 0.5356], ["O", 0.1674, 0.6551, 0.946], ["Y", 0.2038, 0.5495, 0.6142], ["Y", 0.0844, 0.1881, 0.504], ["O", 0.0938, 0.4802, 0.7677], ["O", 0.7787, 0.1733, 0.3172], ["O", 0.2761, 0.4647, 0.1278], ["O", 0.3334, 0.7414, 0.1974], ["O", 0.6693, 0.4351, 0.3821], ["O", 0.7911, 0.4055, 0.5916], ["O", 0.8936, 0.1386, 0.0514], ["O", 0.9234, 0.7984, 0.7866], ["O", 0.095, 0.563, 0.2395], ["O", 0.4326, 0.281, 0.9781], ["Hf", 0.9658, 0.7565, 0.5765], ["Hf", 0.549, 0.0736, 0.5253], ["O", 0.5106, 0.1032, 0.3484], ["N", 0.1404, 0.068, 0.6664], ["O", 0.1321, 0.226, 0.8852], ["N", 0.6543, 0.7575, 0.1472], ["Hf", 0.3608, 0.7433, 0.38], ["O", 0.3816, 0.2413, 0.2246], ["Hf", 0.2743, 0.9187, 0.093], ["Hf", 0.9706, 0.2591, 0.9468], ["Hf", 0.7569, 0.2143, 0.1485], ["Hf", 0.4667, 0.5441, 0.7726], ["N", 0.9983, 0.5725, 0.5584], ["O", 0.053, 0.3988, 0.0278], ["O", 0.4707, 0.4717, 0.2665], ["O", 0.5509, 0.594, 0.6024], ["Hf", 0.0019, 0.9696, 0.7354], ["O", 0.8773, 0.8738, 0.0162], ["O", 0.8839, 0.0795, 0.8081], ["Hf", 0.2353, 0.0814, 0.8336], ["Hf", 0.7404, 0.7366, 0.7766], ["O", 0.5959, 0.8317, 0.6975]]}, "run_times": ["r²SCAN and HSE06 on the channel in our DFT code, 2 runs (3 to 12 atoms): 24 to 45 s each on 16 vCPUs (AMD EPYC, Intel Xeon).", "melt, quench and vibrations of the glass with PET-MAD, 6 runs (106 atoms): 1,800 to 2,693 s each on 4 vCPUs (AMD EPYC).", "r²SCAN relaxation of the glass in our DFT code, 6 runs (106 atoms): 135 to 585 s each on 16 vCPUs (AMD EPYC).", "levels of the glass in our DFT code, once with HSE06 and twice with dielectric-dependent PBE0, 6 runs (106 atoms): 565 to 1,145 s each on 16 vCPUs (AMD EPYC).", "melt and quench of the film with PET-MAD, 16 runs (131 atoms): 1,920 to 2,799 s each on 4 vCPUs (AMD EPYC).", "relaxation of the sheet on the film with PET-MAD and D3, 16 runs (167 atoms): 515 to 703 s each on 4 vCPUs (AMD EPYC).", "r²SCAN+rVV10 relaxation of the stack in our DFT code, 16 runs (167 atoms): 125 to 230 s each on 16 vCPUs (AMD EPYC)."]}